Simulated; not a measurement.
{"fragment": "HMe-amd", "formula": "C4H10N2", "abbreviations": {"HMe-amd": "N,N'-dimethylacetamidine, C4H10N2"}, "face": "RuAl(110)", "about": "Part of a network of reactions for the thermal atomic layer deposition of RuAl on itself. The slab was cut from the crystal at rev-vdW-DF2's lattice (a = 2.993 Å), and is 6.3 Å thick, with its lowest 50% of atoms held and Al and Ru outermost. In rev-vdW-DF2 its surface energy is 42% above that of the lowest face that was tried, (100), at chemical potentials midway between those of the film's equilibria with its two neighbouring solids. In rev-vdW-DF2's tests of this slab with Cl, CO and an adatom, a finer k-mesh than the energies' moved an energy of adsorption by up to 0.007 eV (0.4%), a wider cell (where the site was the same) by 0.01 eV (0.6%), and more held layers by 0.05 eV (2.7%), where the percentages are of those energies' mean size. The clean slab has no moment in rev-vdW-DF2, but r²SCAN+rVV10 has a magnetic state that is 1 meV an atom lower, which isn't used.", "method": "Plane-wave PAW DFT. rev-vdW-DF2 made the structures and vibrations, from starts that learned potentials proposed, and r²SCAN+rVV10, optB88-vdW and RPBE are single points on those structures. optB88-vdW is close kin to rev-vdW-DF2, so their agreement shows little, and RPBE has no dispersion, so it binds large fragments too weakly. A star marks what is adsorbed. Each fragment is alone in its cell on a clean face, where a film that grows is crowded and rough. Energies are electronic, with no zero-point energy unless they say so. The slab is Al32Ru32, with its lowest 32 atoms held, in a cell of 1.01 nm² by 22.5 Å, with a dipole correction. Its k-mesh is 2×2 shifted for structures and 3×3 for energies, which are extrapolated from a Gaussian smearing of 0.2 eV. Each energy had a search for lower electronic states. rev-vdW-DF2's also tested for a magnet, and the other methods have spin only where it found one. Free molecules and solids were relaxed in rev-vdW-DF2 too, in cells and meshes of their own, and each method has one cutoff for them and the slab. Atoms count as bonded within 1.22 times the sum of their covalent radii plus 0.1 Å, and hollows of different stacking aren't told apart. Wavenumbers are with the slab held still, so by the reduced mass the stretch of a bond to one of its atoms is too low, by up to about half where that atom is much the lighter.", "search": "The learned potential PET-MAD relaxed 112 starts, which were made by docking it at random sites. It then tried 96 changes to the lowest. Another learned potential relaxed 144 more starts. DFT relaxed 5 of the proposed structures.", "known_errors": ["Against 9 binding energies of H, O and small molecules on Ru, Rh and Ir, derived from measurements, the mean absolute error was 0.33 eV (29% of the mean size) in rev-vdW-DF2, 0.49 (43%) in r²SCAN+rVV10, 0.33 (29%) in optB88-vdW and 0.29 (25%) in RPBE. In rev-vdW-DF2, all of them were too strong. RPBE's error is mostly that of NH₃ and two alkanes, which it binds too weakly or not at all. In rev-vdW-DF2, 7 differences between them of over 0.2 eV (0.61 on average) were 25% off, and 100% had the right sign. So rev-vdW-DF2 missed our pass mark (0.2 eV and 25%, with differences under 50% off and 85% right in sign). Trends between faces are barely tested. No measured case had a halogen, a precursor or a large ligand, or was on Mo or a compound.", "A random 75 early fragments were searched again, about three times as hard and from another seed. In rev-vdW-DF2 that found a state over 0.1 eV lower (3% of a mean formation energy) in 6 of them, by at most 0.8 eV. The larger ones among them had had about 50 to 65 starts on PET-MAD, where later ones have 112."], "first_starts_that_became_something_else_on_PET-MAD": {"CH3NHC(CH2)NCH3* + H*": 1}, "adsorption_energy_eV": {"reaction": "HMe-amd(g) → HMe-amd*", "rev-vdW-DF2": -2.07, "r²SCAN+rVV10": -2.29, "optB88-vdW": -2.03, "RPBE": -0.43, "range": "1.86 eV, 109% of their mean size (0.26 eV without RPBE)", "signs": "agree"}, "formation_energy_eV": {"reaction": "4 CH4(g) + 2 NH3(g) → HMe-amd* + 6 H2(g)", "rev-vdW-DF2": 2.48, "r²SCAN+rVV10": 2.85, "optB88-vdW": 2.46, "RPBE": 4.89, "range": "2.43 eV, 77% of their mean size (0.39 eV without RPBE)", "signs": "agree"}, "desorption": {"about": "Whole, by detailed balance with an ideal gas, assuming that every collision sticks with no barrier, on 15 sites a nm². It may react sooner. The adsorbate's atoms vibrate harmonically on a rigid slab, with imaginary modes and those under 50 cm⁻¹ raised to that, which understates the entropy of what is loosely bound.", "°C": [200, 300, 400], "rev-vdW-DF2_zero_point_change_on_adsorbing_eV": 0.06, "free_energy_of_adsorption_at_10_Pa_eV": {"rev-vdW-DF2": [-0.49, -0.17, 0.14], "r²SCAN+rVV10": [-0.72, -0.4, -0.08], "optB88-vdW": [-0.46, -0.14, 0.18]}, "log10_rate_constant_per_s": {"rev-vdW-DF2": [-1.3, 2.4, 4.9], "r²SCAN+rVV10": [-3.7, 0.4, 3.2], "optB88-vdW": [-1.0, 2.7, 5.2], "range": [2.7, 2.3, 2.0]}, "unbound_at_this_structure_or_too_weakly_bound_for_a_rate_in": ["RPBE"]}, "in_rev-vdW-DF2": {"bonded": "N to 1 Al and 1 Ru; C to 1 Ru; N to 1 Ru", "bonds_to_the_slab_Å": {"N5–Al(s)": [2.01], "N5–Ru(s)": [2.19], "C6–Ru(s)": [2.13], "N11–Ru(s)": [2.18]}, "own_bonds_Å": {"C1–N5": 1.47, "N5–C6": 1.4, "C6–C7": 1.52, "C6–N11": 1.48, "N11–C13": 1.49}, "bader_charge_e": -0.59, "bader_charges_e": {"C1": 0.3, "N5": -1.27, "C6": 0.54, "C7": 0.02, "N11": -0.94, "C13": 0.29}, "work_function_eV": {"clean": 4.91, "with_it": 3.69}, "d_band_centre_of_the_bonded_atoms_when_clean_eV": -0.83, "largest_move_of_a_slab_atom_Å": 0.23, "wavenumbers_cm-1": "89 105 131 170 214 226 238 247 254 261 309 333 390 511 528 630 735 870 929 988 1007 1035 1068 1081 1115 1132 1156 1272 1350 1381 1384 1399 1401 1419 1426 1436 1441 1445 2843 2894 2917 2927 2971 2987 3005 3031 3037 3337", "poses_and_their_eV_above_it_on_the_structures_mesh": [["N to 1 Al and 1 Ru; C to 1 Ru; N to 1 Ru", 0.0], ["N to 1 Al and 1 Ru; C to 1 Ru; N to 1 Ru", 0.12], ["N to 1 Al and 1 Ru; C to 1 Ru; N to 1 Ru", 0.2], ["N to 2 Ru; C to 1 Ru; N to 1 Al", 0.34], ["N to 1 Al and 1 Ru; C to 1 Al and 1 Ru; N to 1 Ru", 0.35]], "structure_Å": "C1 0.00 0.00 2.68; H2 -0.16 -1.06 2.94; H3 0.17 0.59 3.60; H4 -0.93 0.38 2.21; N5 1.12 0.21 1.75; C6 2.38 -0.26 2.10; C7 2.54 -1.23 3.25; H8 3.57 -1.63 3.26; H9 2.35 -0.74 4.23; H10 1.86 -2.08 3.15; N11 3.39 0.83 2.10; H12 4.30 0.41 2.33; C13 3.11 1.90 3.09; H14 3.93 2.63 3.04; H15 3.03 1.49 4.12; H16 2.18 2.41 2.82; Al(s) 0.95 1.37 0.11; Ru(s) 1.93 -1.08 0.19; Ru(s) 3.62 1.32 0.00"}, "run_times": ["a search for a fragment's poses with the learned potential PET-MAD (80 atoms): 589 s on 16 vCPUs (Intel Xeon).", "relaxations with a learned potential, and not DFT (80 atoms): 25 s on one shared H100.", "rev-vdW-DF2 relaxation of a slab, 6 runs (64 to 80 atoms): 22 to 190 s each on 16 vCPUs (AMD EPYC, Intel Xeon).", "rev-vdW-DF2 single point on a slab, with a search for lower electronic states, 3 runs (64 to 80 atoms): 40 to 566 s each on 16 vCPUs (AMD EPYC, Intel Xeon).", "r²SCAN+rVV10 single point on a slab, with a search for lower electronic states, 2 runs (64 to 80 atoms): 60 to 99 s each on 16 vCPUs (AMD EPYC).", "optB88-vdW single point on a slab, with a search for lower electronic states, 2 runs (64 to 80 atoms): 28 to 61 s each on 16 vCPUs (AMD EPYC, Intel Xeon).", "RPBE single point on a slab, with a search for lower electronic states, 2 runs (64 to 80 atoms): 22 to 27 s each on 16 vCPUs (Intel Xeon).", "rev-vdW-DF2 force constants of an adsorbate by finite differences in the DFT code, 3 runs (80 atoms): 347 to 529 s each on 16 vCPUs (AMD EPYC, Intel Xeon)."]}